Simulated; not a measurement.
{"formula": "Ba3Pt7B2", "space_group": "R-3m", "property": "orbital make-up of the electronic states", "method": {"name": "r²SCAN, with Löwdin's projections of the states", "program": "our DFT code", "known_error": "In our tests on 61 crystals, our DFT code and VASP agreed within 0.05 eV on a centre and 1 point on a share nine times in ten, but another choice of orbitals often changes a share by 10 to 60% of itself, and typically moves a centre by 0.1 eV, or by 0.3 for an early metal's d and 0.7 for a metal's p."}, "notes": ["Our DFT code projects the states on free atoms' orbitals, made orthogonal by Löwdin's method, and our own script averages over energy, so counts and shares are approximate.", "A shell's centre is the mean energy of the middle 80% of its filled states, over all its element's atoms, and its marks are the means around their 10% and 90% points. Its count includes its share of the bonds, so a formally empty shell has one too.", "Energies are from the Fermi level, and states are counted down to −12 eV, or −17 for Ba 5p and B 2p. A shell may have gaps between its marks, so its centre is a mean and needn't be a level. Weight in a distant band can pull a mark far out, and the centre too.", "Densities of states are of both spins, and are converged to about 5%, except beside narrow peaks and in dips. Those at the Fermi level are averaged over about 0.1 eV, so beside a steep edge they take in its tail.", "The rest of the states lies in shells that aren't named, such as most elements' outer s, or in no orbital, as between the atoms. Most metals' empty p shells aren't projected on, so their neighbours' counts and shares take in part of that weight.", "The empty d shell of Ba is projected on for the shares, and not for the counts.", "The d shell of Ba is wide enough to take in part of the neighbours' states, so its weight at the Fermi level can be too high.", "These states are calculated without spin–orbit coupling, which would split Ba 5p and Pt 5d."], "structure": {"cell": {"a": 5.702, "c": 23.686}, "sites": [["Ba", "3a", 0, 0, 0], ["Ba", "6c", 0, 0, 0.1437], ["Pt", "3b", 0, 0, 0.5], ["Pt", "18h", 0.1643, 0.8357, 0.3963], ["B", "6c", 0, 0, 0.3296]], "relaxed_in": "r²SCAN", "starting_structure": "a calculated one, made by putting other elements into a structure from the Materials Project or the Crystallography Open Database and relaxing it with the learned potential PET-OMat"}, "values": {"filled_shells": {"Ba 5p": {"electrons_per_atom": 6.0, "centre_eV": -13.6, "lower_mark_eV": -14.5, "upper_mark_eV": -11.6}, "Pt 5d": {"electrons_per_atom": 9.1, "centre_eV": -3.47, "lower_mark_eV": -5.8, "upper_mark_eV": -1.7}, "B 2p": {"electrons_per_atom": 2.6, "centre_eV": -5.12, "lower_mark_eV": -7.6, "upper_mark_eV": -1.0}}, "states_at_the_fermi_level_per_eV_per_atom": 0.21, "mean_states_per_eV_per_atom_in_ranges_from_the_fermi_level": {"−1.5 to 0 eV": 0.37, "−0.3 to 0 eV": 0.2, "0 to 0.3 eV": 0.23, "0 to 1.5 eV": 0.38}, "shares_at_the_fermi_level_percent": {"Pt 5d": 39, "Ba 5d": 22, "B 2p": 17, "the rest": 22}, "states_at_the_fermi_level_per_eV_per_atom_of_its_element": {"Ba 5d": 0.19, "Pt 5d": 0.14, "B 2p": 0.21}}, "ground_state": {"method": "r²SCAN", "program": "our DFT code", "energy_above_hull_meV_per_atom": 0, "magnetic_order": "none"}, "notes_on_the_results": {"notes": ["Within 1.5 eV of the Fermi level the density of states, per eV and atom and averaged over about 0.1 eV, is highest (0.54) at −1.40 eV. Within 1.5 eV of the Fermi level it is lowest (0.19) at −0.10 eV."]}, "run_times": {"this_property": ["Our DFT code, r²SCAN single point with density of states, 2 runs (12 atoms, 8×8×8 k-mesh, 14×14×14 k-mesh for the density of states): 31 to 39 s each on 16 vCPUs (AMD EPYC).", "Of these, the runs added for the analysis of the shells (methods run: r²SCAN) used 8.3 vCPU-minutes.", "Of these, the runs added for the analysis of the Fermi level (methods run: r²SCAN) used 10 vCPU-minutes.", "A calculation may also rest on runs that weren't added for it."]}}